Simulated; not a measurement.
{"formula": "ZnSb2O4", "space_group": "P4_2/mbc", "property": "Seebeck coefficient against doping and temperature", "of": {"carriers": "electrons"}, "method": {"name": "Boltzmann equation at a constant relaxation time, on r²SCAN's bands with spin–orbit coupling", "program": "The DFT code and BoltzTraP2 26.3.1", "known_error": "In our only tests with gaps over 1 eV in r²SCAN, on three oxides and TiCoSb, whose gaps reach 2.2 eV, it fell short of all 14 measured coefficients, typically by a third. Our checks add no k-points between the lines that a note describes, so a value can occasionally be off by several times what they show, above all where many bands cross near an edge, as in a supercell."}, "notes": ["Each mass is that of one parabolic band with as many electrons and the same conductivity or Seebeck coefficient.", "The values without an axis are for grains of all orientations side by side.", "While one sign of carrier conducts, the coefficient depends on how the relaxation time changes with energy, and not on its length. The second set of values has scattering in proportion to the density of states, which in doped crystals missed measurements by more, nearly always falling short, and sometimes had the wrong sign.", "The highest power factor is sought among the dopings of 10¹⁷ to 10²¹ per cm³ that give the coefficient the carriers' own sign, and leave the Fermi level within 0.5 eV of the gap.", "Doping only moves the Fermi level in the static crystal's bands, which is crude at 10²¹ per cm³. Phonon drag and polarons are left out, and whether the crystal can be so doped or so heated isn't calculated.", "The remaining notes are on the crystal's structure and ground state.", "The gap in r²SCAN is typically 20 to 30% too narrow, by our tests."], "caution": "The crystal's structure or ground state is in some doubt; see the notes after the results.", "structure": {"cell": {"a": 8.559, "c": 5.949}, "sites": [["Zn", "4d", 0, 0.5, 0.25], ["Sb", "8h", 0.1633, 0.1782, 0], ["O", "8g", 0.1806, 0.6806, 0.25], ["O", "8h", 0.138, 0.4043, 0]], "relaxed_in": "r²SCAN", "starting_structure": "a measured one from the Crystallography Open Database"}, "values": {"net_doping_per_cm3": [1e+18, 1e+19, 1e+20, 1e+21], "seebeck_coefficient_microvolt_per_K": {"300 K": [-638, -440, -245, -74], "600 K": [-710, -512, -315, -127], "900 K": [-750, -551, -353, -160]}, "seebeck_coefficient_with_scattering_by_density_of_states_microvolt_per_K": {"300 K": [-608, -410, -216, -72], "600 K": [-695, -496, -300, -123], "900 K": [-745, -547, -350, -164]}, "seebeck_coefficient_by_axis_microvolt_per_K": {"a": {"300 K": [-666, -468, -269, -78], "600 K": [-719, -521, -322, -123], "900 K": [-742, -544, -345, -141]}, "c": {"300 K": [-630, -432, -238, -72], "600 K": [-708, -509, -312, -128], "900 K": [-752, -554, -356, -166]}}, "conductivity_over_relaxation_time_1e18_per_ohm_m_s": {"300 K": [0.018, 0.18, 1.8, 14], "600 K": [0.015, 0.15, 1.5, 13], "900 K": [0.014, 0.14, 1.4, 13]}, "conductivity_over_relaxation_time_by_axis_1e18_per_ohm_m_s": {"a": {"300 K": [0.006, 0.06, 0.61, 5.8], "600 K": [0.0058, 0.058, 0.58, 5.4], "900 K": [0.0053, 0.053, 0.52, 4.8]}, "c": {"300 K": [0.042, 0.42, 4.0, 31], "600 K": [0.034, 0.34, 3.3, 29], "900 K": [0.03, 0.3, 3.0, 28]}}, "fermi_level_above_the_conduction_band_bottom_eV": {"300 K": [-0.14, -0.08, -0.01, 0.09], "600 K": [-0.32, -0.2, -0.08, 0.08], "900 K": [-0.52, -0.34, -0.16, 0.06]}, "conductivity_mass_in_electron_masses": {"300 K": [1.6, 1.6, 1.6, 2.0], "600 K": [1.9, 1.9, 1.9, 2.1], "900 K": [2.1, 2.1, 2.1, 2.2]}, "seebeck_mass_in_electron_masses": {"300 K": [3.1, 3.1, 3.0, 2.5], "600 K": [2.7, 2.7, 2.7, 2.4], "900 K": [2.4, 2.4, 2.4, 2.2]}, "highest_power_factor_over_relaxation_time_1e10_W_per_m_K2_s": {"300 K": 12, "600 K": 23, "900 K": 32}, "doping_at_that_power_factor_per_cm3": {"300 K": 3e+20, "600 K": 6e+20, "900 K": 8e+20}, "seebeck_coefficient_at_that_power_factor_microvolt_per_K": {"300 K": -168, "600 K": -171, "900 K": -175}, "gap_of_these_bands_eV": 3.02}, "ground_state": {"method": "r²SCAN", "program": "dft", "energy_above_hull_meV_per_atom": 0, "magnetic_order": "none"}, "notes_on_the_results": {"notes": ["The bands have a gap of 3.02 eV, against a gap of 3.03 eV without spin–orbit coupling.", "Within 0.3 eV of their bottom, the conduction bands have minima at Γ (one valley) and at Γ (one valley, 0.23 eV higher).", "The sums count the calculated bands' states within 1.2 eV of the band edges, with BoltzTraP2's limit on the Fermi function's argument (fd._FD_XMAX) set to 60. For the second set, our script finds the mean squared velocity at each energy in bins of 0.005 meV, on up to eight randomly shifted k-meshes.", "BoltzTraP2 interpolated the bands from 240 k-points that symmetry leaves distinct, and misses further points near the edges by about 1 meV. The crystal's lattice planes lie up to 8.6 Å apart, so each k-point near a band edge was put on a line of 12 across the zone, at right angles to those planes. As a check, the sums were repeated with lines of half as many, with other random shifts. That changes the given tables of Seebeck coefficients and conductivities by 1% or less, with a coefficient's size taken as at least 86 μV/K and at most 500.", "The remaining notes are on the crystal's structure and ground state.", "Learned potentials relaxed some other structures of this formula and put them higher, and DFT didn't calculate them, so one may still be lower."]}, "run_times": {"this_property": ["r²SCAN+SOC single point with band energies, 3 runs (28 atoms, 24 k-points): from 29 s (bands at 18 k-points) to 62 s (bands at 61 k-points) on 16 vCPUs (AMD EPYC), summing to 2.5 min.", "r²SCAN+SOC single point with band energies (28 atoms, 24 k-points, bands at 125 k-points): 4.6 min on 16 vCPUs (Intel Xeon).", "BoltzTraP2, band interpolation and Boltzmann transport, 2 runs (28 atoms, 19 bands): 25 s (169 irreducible k-points) and 30 s (240 irreducible k-points) on 4 vCPUs (AMD EPYC).", "BoltzTraP2, band interpolation and search for valleys (28 atoms, 19 bands, 121 irreducible k-points): 2 s on 4 vCPUs (AMD EPYC).", "Together these used 1.9 vCPU-hours."]}}